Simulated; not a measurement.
{"step": "IrF4* → IrF3* + F*", "face": "Ir(100)", "about": "Part of a network of reactions for the thermal atomic layer deposition of Ir on itself. The slab was cut from the crystal at rev-vdW-DF2's lattice (a = 3.859 Å), and is 7.7 Å thick, with its lowest 60% of atoms held. In rev-vdW-DF2 its surface energy is 22% above that of the lowest face that was tried, (111). In rev-vdW-DF2's tests of this slab with Cl, CO and an adatom, a finer k-mesh than the energies' moved an energy of adsorption by up to 0.009 eV (0.5%), a wider cell (where the site was the same) by 0.02 eV (0.9%), and more held layers by 0.06 eV (3.3%), where the percentages are of those energies' mean size. This face is as it was cut. A real clean Ir(100) takes on a denser, nearly hexagonal top layer, which many adsorbates undo, and which wasn't calculated.", "method": "Plane-wave PAW DFT in our DFT code. rev-vdW-DF2 made the structures and vibrations, from starts that learned potentials proposed, and r²SCAN+rVV10, optB88-vdW and RPBE are single points on those structures. optB88-vdW is close kin to rev-vdW-DF2, so their agreement shows little, and RPBE has no dispersion, so it binds large fragments too weakly. A star marks what is adsorbed. Each fragment is alone in its cell on a clean face, where a film that grows is crowded and rough. Energies are electronic, with no zero-point energy unless they say so. The slab is Ir80, with its lowest 48 atoms held, in a cell of 1.19 nm² by 22.5 Å, with a dipole correction. Its k-mesh is 2×2 shifted for structures and 3×3 shifted for energies, which are extrapolated from a Gaussian smearing of 0.2 eV. Each energy had a search for lower electronic states. rev-vdW-DF2's also tested for a magnet, and the other methods have spin only where it found one. Wavenumbers are with the slab held still, so by the reduced mass the stretch of a bond to one of its atoms is too low, by up to about half where that atom is much the lighter. Reactants and products are each at their lowest found, and apart, from runs that aren't among those timed here. Atoms count as bonded within 1.22 times the sum of their covalent radii plus 0.1 Å, and hollows of different stacking aren't told apart.", "search": "The learned potential PET-MAD began 18 scans and 40 guesses with the bonds half made, and refined the lowest, which it also tried at 24 other places. Another learned potential climbed from 32 copies of the lowest tops. DFT tried 2 of the lowest paths, and a lower one may exist. Moves between sites and conformers are taken to be faster than the step. One calculator jumped between all these structures, which is the likely cause of any warning on its trajectory's energy.", "known_errors": ["Against 15 barriers of small molecules on Ru, Rh, Ir and NiAl, derived from measurements (three are those of functionals that match molecular beams, one of them RPBE), the mean absolute error was 0.41 eV (46% of the mean size) in rev-vdW-DF2, 0.50 (55%) in r²SCAN+rVV10, 0.35 (39%) in optB88-vdW and 0.16 (18%) in RPBE. On average rev-vdW-DF2 put the 7 from the gas 0.56 eV (77%) too low, the 5 splittings on the surface 0.29 eV (31%) too low and the 3 recombinations 0.28 eV (22%) too high. In rev-vdW-DF2, 29 differences between them of over 0.2 eV (0.87 on average) were 58% off, and 86% had the right sign. So rev-vdW-DF2 missed our pass mark (0.2 eV and 25%, with differences under 50% off and 85% right in sign). RPBE met it. Trends between faces are barely tested. No measured case had a halogen, a precursor or a large ligand, or was on Mo or a silicide.", "In all 26 whole reactions that were checked against tabulated enthalpies (of metal halides, carbonyls and RuO₄), all four methods put the way from the gaseous precursor to the film too far uphill, by a mean 1.6 to 1.9 eV a molecule (47% to 57% of the mean size). Their spread doesn't show this error, and how it's shared among the steps is unknown.", "A random 162 steps were searched again on PET-MAD alone, about three times as hard and from another seed. In rev-vdW-DF2 its top was over 0.1 eV lower (about 14% of a typical barrier) in 24, and that much higher in 11. Only 10 of the lower ones were converged saddles that lead to the products, and those were at most 0.5 eV lower.", "As a test of the program alone, VASP made r²SCAN+rVV10 single points on the same structures for 1099 steps of smaller fragments without spin. Its barriers differed from our DFT code's by a mean 0.004 eV (0.6% of their mean size), and by at most 0.03."], "outcome": "The top is a saddle that was converged on DFT's forces, with a negative curvature along its mode. DFT relaxations from its two sides gave the structures before and after it. Those could stop at 0.05 eV/Å, so either may be a shelf and no true minimum.", "top_above_the_reactants_eV": {"rev-vdW-DF2": 0.26, "r²SCAN+rVV10": 0.4, "optB88-vdW": 0.35, "RPBE": 0.17, "range": "0.23 eV, 78% of their mean size (0.14 eV without RPBE)"}, "reaction_energy_eV": {"rev-vdW-DF2": -0.75, "r²SCAN+rVV10": -0.73, "optB88-vdW": -0.62, "RPBE": -0.85, "range": "0.23 eV, 31% of their mean size (0.13 eV without RPBE)", "signs": "agree"}, "rates": {"about": "By transition-state theory, at kT/h over the highest in free energy of the top and the two sides, with no tunnelling, diffusion or count of equivalent paths. Where two fragments meet, a constant is per site, and is to be multiplied by both coverages. The adsorbate's atoms vibrate harmonically on a rigid slab, with imaginary modes and those under 50 cm⁻¹ raised to that, which understates the entropy of what is loosely bound.", "°C": [200, 300, 400], "forward": {"rev-vdW-DF2_zero_point_change_to_the_top_eV": -0.01, "rev-vdW-DF2_prefactor_over_the_top_at_300_°C_per_s": "1.1e+13", "log10_rate_constant_per_s": {"rev-vdW-DF2": [10.3, 10.8, 11.2], "r²SCAN+rVV10": [8.9, 9.7, 10.2], "optB88-vdW": [9.4, 10.1, 10.5], "RPBE": [11.3, 11.7, 11.9], "range": [2.4, 2.0, 1.7], "range_without_RPBE": [1.4, 1.1, 1.0]}}, "backward": {"rev-vdW-DF2_zero_point_change_to_the_top_eV": -0.02, "rev-vdW-DF2_prefactor_over_the_top_at_300_°C_per_s": "5.5e+12", "log10_rate_constant_per_s": {"rev-vdW-DF2": [2.1, 4.0, 5.3], "r²SCAN+rVV10": [0.9, 3.0, 4.5], "optB88-vdW": [2.6, 4.4, 5.6], "RPBE": [2.0, 3.9, 5.3], "range": [1.7, 1.4, 1.1], "range_without_RPBE": [1.7, 1.4, 1.1]}}}, "in_rev-vdW-DF2": {"apart": {"IrF4*": "Ir to 1 Ir; F to 1 Ir (×4)", "IrF3*": "Ir to 4 Ir; F to 1 Ir (×2)", "F*": "F to 2 Ir"}, "along_the_path": {"before": {"eV_against_the_top_on_the_structures_mesh": -0.06, "parting_Ir1–F5_Å": 2.0, "bonded": "Ir to 4 Ir; F to 1 Ir (×4)"}, "top": {"eV_against_the_top_on_the_structures_mesh": 0.0, "parting_Ir1–F5_Å": 2.15, "bonded": "Ir to 4 Ir; F to 1 Ir (×3)"}, "after": {"eV_against_the_top_on_the_structures_mesh": -0.83, "parting_Ir1–F5_Å": 3.3, "bonded": "Ir to 4 Ir; F to 1 Ir (×2); F to 2 Ir"}}, "at_the_top": {"bonds_to_the_slab_Å": {"Ir1–Ir(s)": [2.56, 2.8, 2.81, 3.04], "F2–Ir(s)": [2.19], "F3–Ir(s)": [2.19], "F5–Ir(s)": [2.09]}, "own_bonds_Å": {"Ir1–F2": 2.0, "Ir1–F3": 2.0, "Ir1–F4": 1.91, "Ir1–F5": 2.15}, "bader_charge_e": -1.0, "bader_charges_e": {"Ir1": 1.19, "F2": -0.55, "F3": -0.55, "F4": -0.51, "F5": -0.57}, "work_function_eV": {"clean": 5.81, "with_it": 6.32}, "d_band_centre_of_the_bonded_atoms_when_clean_eV": -2.02, "largest_move_of_a_slab_atom_Å": 0.12, "wavenumbers_cm-1": "94i 45 49 77 114 134 167 204 230 236 273 351 479 488 584", "structure_Å": "Ir1 0.00 0.00 2.03; F2 -1.44 -1.37 2.23; F3 1.37 1.44 2.23; F4 1.03 -1.03 3.25; F5 -1.52 1.52 2.18; Ir(s) -1.66 1.66 0.10; Ir(s) -1.65 -1.14 0.07; Ir(s) 1.14 1.65 0.07; Ir(s) 1.15 -1.15 0.04"}}, "run_times": ["a search for a fragment's poses with the learned potential PET-MAD (85 atoms): 1,275 s on 16 vCPUs (Intel Xeon).", "a search for a step's saddles with the learned potential PET-MAD (85 atoms): 868 s on 16 vCPUs (AMD EPYC).", "rev-vdW-DF2 search for a saddle and its ends in our DFT code, with the learned potential PET-MAD choosing the steps, 2 runs (85 atoms): 643 to 1,137 s each on 16 vCPUs (AMD EPYC, Intel Xeon).", "rev-vdW-DF2 relaxation of a slab in our DFT code (80 atoms): 58 s on 16 vCPUs (Intel Xeon).", "rev-vdW-DF2 single point on a slab in our DFT code, with a search for lower electronic states, 3 runs (80 to 85 atoms): 42 to 508 s each on 16 vCPUs (AMD EPYC).", "r²SCAN+rVV10 single point on a slab in our DFT code, with a search for lower electronic states, 2 runs (80 to 85 atoms): 184 to 229 s each on 16 vCPUs (AMD EPYC).", "optB88-vdW single point on a slab in our DFT code, with a search for lower electronic states, 2 runs (80 to 85 atoms): 65 to 99 s each on 16 vCPUs (AMD EPYC, Intel Xeon).", "RPBE single point on a slab in our DFT code, with a search for lower electronic states, 2 runs (80 to 85 atoms): 84 to 93 s each on 16 vCPUs (Intel Xeon).", "searches for saddles and their ends with a learned potential, and not DFT (85 atoms): 29 s on one shared H100.", "rev-vdW-DF2 force constants of an adsorbate by finite differences in our DFT code (85 atoms): 703 s on 16 vCPUs (AMD EPYC)."]}